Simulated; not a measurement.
{"formula": "K2S", "space_group": "Fm-3m", "property": "an insulator's quasiparticle gap, with spin–orbit coupling", "method": {"name": "G₀W₀ with spin–orbit coupling, starting from the crystal as relaxed in r²SCAN+rVV10", "program": "dft", "run_in": "G₀W₀ from r²SCAN", "as_run": ["G₀W₀ from r²SCAN, by the DFT code, on the structure that r²SCAN+rVV10 relaxed in the DFT code, with the screening's full dependence on frequency and without phonons."], "in_general": "One step of many-body perturbation theory corrects the band edges, usually r²SCAN's. With elements beyond Ni, each then moves as spin–orbit coupling moves it in r²SCAN. Excitons and phonons are left out. On 23 heavy-atom crystals it missed measured gaps by 0.2 eV on average and 0.9 at worst, mostly too wide. Beyond those, CsF's was 0.8 too narrow. Copper's filled d levels make gaps about 1 eV too narrow, probably partly because our basis is incomplete. The DFT code calculates the quasiparticle levels, and r²SCAN's with and without the coupling. Our own scripts extrapolate the first in plane waves and k-points, interpolate them onto the crystal's denser bands, and add the coupling's effect.", "caveats": ["No parameter was fitted to measurement, but r²SCAN is G₀W₀'s usual start here because it came nearest to measured gaps in tests, which may have included this crystal."]}, "values": {"band_gap_by_G₀W₀_in_eV": 4.37, "least_direct_gap_by_G₀W₀_in_eV": 4.53, "excess_of_the_least_direct_gap_over_the_band_gap_by_G₀W₀_in_eV": 0.16}, "structure": {"cell": {"a": 7.358}, "sites": [["K", "8c", 0.25, 0.25, 0.25], ["S", "4a", 0, 0, 0]], "relaxed_in": "r²SCAN+rVV10", "starting_structure": "a measured one from the Crystallography Open Database"}, "notes_on_the_results": {"notes": ["G₀W₀ from r²SCAN, by the DFT code, on the structure that r²SCAN+rVV10 relaxed in the DFT code, with the screening's full dependence on frequency and without phonons.", "Band gap by G₀W₀: 4.37 eV, indirect, from X to Γ. The least direct gap is 4.53 eV, at Γ. No atom is heavy enough for spin–orbit coupling to matter, so it wasn't calculated.", "In r²SCAN without rVV10, G₀W₀'s two edge states lie 2.80 eV apart. With bare exact exchange in place of r²SCAN's exchange and correlation they would lie 9.0 eV apart, so screening takes back 4.6 eV. The quasiparticles' weights Z are 0.76 at the top and 0.84 at the bottom.", "Convergence: 64 k-points, with the screening and the empty bands cut off at 100 eV, give an unconverged 4.16 eV. Extrapolating the mesh, from 27 and 64 points, changes that by −0.01 eV. Extrapolating the basis, by runs with harder PAW files and cutoffs of up to 400 eV on a coarser mesh, and by a remainder that is fitted to higher cutoffs in small cells, changes it by +0.21 eV. The numerical error is about ±0.05 eV, mostly from the basis."], "on_the_method": {"caveats": ["The numerical error is about ±0.05 eV, mostly from the basis."], "uncertainty_of_the_calculation": {"band gap": "0.05 eV"}}}, "run_times": {"this_calculation": ["G₀W₀@r²SCAN quasiparticle energies with their ground state, 6 runs (3 atoms): from 3 s (2×2×2 k-mesh, 238 bands, 100 eV screening cutoff) to 4.0 min (2×2×2 k-mesh, 1,821 bands, 400 eV screening cutoff) on 4 vCPUs (AMD EPYC), summing to 5.3 min.", "r²SCAN+rVV10 single point with band energies (3 atoms, 5×5×5 k-mesh, bands at 3 k-points): 2 s on 4 vCPUs (AMD EPYC).", "Together these used 21 vCPU-minutes."]}}